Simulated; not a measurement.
{"formula": "RbNpWO6", "space_group": "Imma", "property": "refractive index and optical absorption", "method": {"name": "r²SCAN by independent particles, moved to HSE06's gap, without excitons, local fields, phonons or spin–orbit coupling", "program": "dft", "known_error": "In our test on PbTe, whose gap spin–orbit coupling nearly closes, this method falsely made it a solar cell of 28% efficiency."}, "notes": ["Spin–orbit coupling, which is left out, splits a partly filled f shell, and may change the gap and this spectrum markedly.", "The onsets share the error of HSE06's gap. We have no test on such magnets, and in our tests on four magnetic dioxides of actinides HSE06 missed the measured gap by 0.3 eV on average.", "Coordinates of k are in the reciprocal axes of the conventional cell.", "The remaining notes are on the crystal's structure and ground state.", "A partly filled 5f shell has several states in r²SCAN, and a calculation can end in one that is up to 0.1 eV per atom above the lowest, with another gap and another ranking of the magnetic orders.", "The ground state's moments on neptunium are the spins alone, without the orbital moments that spin–orbit coupling brings. The real moments on neptunium, and their order, may be quite different, or they may vanish.", "r²SCAN puts the filled 5f levels of neptunium too high and the empty ones too low, so the real gap may be much wider than r²SCAN's, as it was by 1.5 to 2 eV in our tests of three dioxides.", "The ground state's two gaps alone don't show whether spin–orbit coupling has inverted the bands.", "With spin–orbit coupling a gap in r²SCAN is usually too narrow, unless the bands are inverted, so it needn't be nearer the real one than the gap without.", "r²SCAN can choose the wrong magnetic order, or give one to a crystal that really has none."], "caution": "Some of these results are doubtful; see the notes after them.", "values": {"refractive_index_at_long_wavelengths": 2.14, "electronic_permittivity": 4.57, "refractive_index_at_589_nm": 2.36, "refractive_index_at_589_nm_by_polarisation": {"along a": 2.34, "along b": 2.29, "along c": 2.43}, "birefringence_at_long_wavelengths": 0.03, "birefringence_at_589_nm": 0.141, "abbe_number": null, "onset_of_direct_absorption_at_1_per_μm_eV": 2.2, "onset_above_band_gap_eV": 0.14, "onset_of_direct_absorption_at_10_per_μm_eV": 2.53, "direct_absorption_at_589_nm_per_μm": 0, "efficiency_of_an_ideal_solar_cell_0.5_μm_thick_by_direct_absorption_percent": 16.2}, "structure": {"cell": {"a": 7.405, "b": 7.789, "c": 10.754}, "sites": [["Rb", "4e", 0, 0.25, 0.6017], ["Np", "4a", 0, 0, 0], ["W", "4c", 0.25, 0.25, 0.25], ["O", "4e", 0, 0.25, 0.2959], ["O", "4e", 0, 0.25, 0.9271], ["O", "16j", 0.2055, 0.0764, 0.1289]], "relaxed_in": "r²SCAN", "starting_structure": "a calculated one from the Alexandria database"}, "ground_state": {"method": "r²SCAN", "program": "dft", "energy_above_hull_meV_per_atom": 69, "magnetic_order": "ferromagnetic", "kind_of_order_is_decided_in_this_method": false}, "notes_on_the_results": {"notes": ["Spin–orbit coupling takes much of r²SCAN's gap, so this spectrum, which lacks it, may be far from the real one.", "Every transition is moved up by 1.73 eV, which makes the least direct gap 2.19 eV, as in HSE06. The band gap in HSE06 is 2.07 eV, and without phonons nothing is absorbed between the two.", "The transition across r²SCAN's least direct gap, at the zone-boundary point k = (0, 0.5, 0.5), is weak: its Kane energy 2|p|²/m is 0.06 eV, as a mean over polarisations (0.00 along a, 0.03 along b and 0.14 along c). The first transition at that point whose mean Kane energy is 1 eV or more lies 2.71 eV higher.", "Some polarisation reaches 1 per μm at 2.19 eV, and at 2.48 eV all of them do, a spread of 0.29 eV. By axis, it is first reached at 2.41 eV along a, 2.48 eV along b and 2.19 eV along c.", "Up to 9 eV, the mean ε₂, smoothed by 0.1 eV, has peaks of 2.8 at 2.7 eV and 5.6 at 6.3 eV.", "The mean index rises by 0.4182 from 656 to 486 nm, for an Abbe number of 3.3, which doesn't count, since the crystal absorbs at or near those wavelengths.", "Sunlight (AM1.5G) offers 13.1 mA/cm² above the band gap of 2.07 eV, of which a film 500 nm thick on a mirror, with no reflection at its front, absorbs 10.0 by direct transitions. With only the radiative loss of a perfect absorber with that gap, a film's efficiency would be 16.2%. That is as uncertain as the absorption near the edge.", "The shift exceeds the gap that it corrects, so the strength of the absorption near the edge is uncertain. Where that absorption is strong, the index is uncertain too, even at long wavelengths. In a magnet one shift for all transitions is crude, and those within an ion's own shell, which colour many such crystals, are missing. With Np, spin–orbit coupling could lower the edge by anything from almost nothing to about 1.2 eV, and no value from this spectrum is corrected for that. If p, d or f levels of Np and W form a band edge, spin–orbit coupling mixes them, which can brighten a weak or forbidden transition, though not one that parity forbids, and can shrink the spread between polarisations. r²SCAN misplaces the f levels of Np, so the transitions from or to them are unreliable.", "The remaining notes are on the crystal's structure and ground state.", "The magnetic order is undecided, since the lowest states are too close to rank with confidence.", "The gap depends on the order: in r²SCAN and on the same k-points, another state, with opposed spins and no net moment, has a gap that is 0.32 eV wider."]}, "run_times": {"this_property": ["HSE06 single point with band energies, 2 runs (18 atoms, 3×3×3 k-mesh, bands at 7 k-points, spin-polarised): 8.9 to 10 min each on 16 vCPUs (Intel Xeon).", "PBEsol+U single point, 2 runs (18 atoms, 2×2×2 k-mesh, spin-polarised): 17 to 81 s each on 4 vCPUs (Intel Xeon).", "PBEsol+U search for the lowest filling of the orbitals (18 atoms, 2×2×2 k-mesh, spin-polarised, light settings): 3.3 min on 4 vCPUs (Intel Xeon).", "r²SCAN single point with independent-particle optics, 2 runs (18 atoms, 128 k-points, spin-polarised): 81 s (1 k-point for the optics, 56 empty bands) and 13 min (97 empty bands, k·p interpolation between the k-points) on 16 vCPUs (Intel Xeon).", "Together these used 9.2 vCPU-hours."]}}